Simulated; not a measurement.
{"formula": "Ba2Au3Sn4Sb", "space_group": "P-4m2", "property": "orbital make-up of the electronic states", "method": {"name": "r²SCAN, with Löwdin's projections of the states", "program": "our DFT code", "known_error": "In our tests on 61 crystals, our DFT code and VASP agreed within 0.05 eV on a centre and 1 point on a share nine times in ten, but another choice of orbitals often changes a share by 10 to 60% of itself, and typically moves a centre by 0.1 eV, or by 0.3 for an early metal's d and 0.7 for a metal's p."}, "notes": ["Our DFT code projects the states on free atoms' orbitals, made orthogonal by Löwdin's method, and our own script averages over energy, so counts and shares are approximate.", "A shell's centre is the mean energy of the middle 80% of its filled states, over all its element's atoms, and its marks are the means around their 10% and 90% points. Its count includes its share of the bonds, so a formally empty shell has one too.", "Energies are from the Fermi level, and states are counted down to −12 eV, or −17 for Ba 5p, Sn 5s, Sn 5p, Sb 5s and Sb 5p. A shell may have gaps between its marks, so its centre is a mean and needn't be a level. Weight in a distant band can pull a mark far out, and the centre too.", "Densities of states are of both spins, and are converged to about 5%, except beside narrow peaks and in dips. Those at the Fermi level are averaged over about 0.1 eV, so beside a steep edge they take in its tail.", "The rest of the states lies in shells that aren't named, such as most elements' outer s, or in no orbital, as between the atoms. Most metals' empty p shells aren't projected on, so their neighbours' counts and shares take in part of that weight.", "The empty d shell of Ba is projected on for the shares, and not for the counts.", "The d shell of Ba is wide enough to take in part of the neighbours' states, so its weight at the Fermi level can be too high.", "These states are calculated without spin–orbit coupling, which would split Au 5d, Ba 5p, Sb 5p and Sn 5p.", "The remaining notes are on the crystal's structure and ground state.", "r²SCAN puts grey tin, the reference for Sn, about 0.1 eV per atom too far below white tin, the metal (against the real difference in Mehl et al., arXiv:2010.07168). So a metal's formation energy can be about 0.1 eV too high for each Sn atom, as our fit to measured intermetallics also finds, with a wide scatter. That changes its energy above the hull only where elemental Sn is a competing phase."], "values": {"filled_shells": {"Ba 5p": {"electrons_per_atom": 6.0, "centre_eV": -14.1, "lower_mark_eV": -14.2, "upper_mark_eV": -13.8}, "Au 5d": {"electrons_per_atom": 9.7, "centre_eV": -4.85, "lower_mark_eV": -5.8, "upper_mark_eV": -3.6}, "Sn 5s": {"electrons_per_atom": 1.7, "centre_eV": -7.27, "lower_mark_eV": -9.8, "upper_mark_eV": -2.2}, "Sn 5p": {"electrons_per_atom": 3.0, "centre_eV": -2.98, "lower_mark_eV": -7.1, "upper_mark_eV": -0.5}, "Sb 5s": {"electrons_per_atom": 1.7, "centre_eV": -9.72, "lower_mark_eV": -11.4, "upper_mark_eV": -3.8}, "Sb 5p": {"electrons_per_atom": 3.5, "centre_eV": -3.72, "lower_mark_eV": -8.1, "upper_mark_eV": -1.0}}, "states_at_the_fermi_level_per_eV_per_atom": 0.33, "mean_states_per_eV_per_atom_in_ranges_from_the_fermi_level": {"−1.5 to 0 eV": 0.46, "−0.3 to 0 eV": 0.36, "0 to 0.3 eV": 0.35, "0 to 1.5 eV": 0.37}, "shares_at_the_fermi_level_percent": {"Sn 5p": 48, "Ba 5d": 17, "Sb 5p": 9, "Au 5d": 7, "Sn 5s": 6, "Sb 5s": 2, "the rest": 11}, "states_at_the_fermi_level_per_eV_per_atom_of_its_element": {"Ba 5d": 0.28, "Au 5d": 0.082, "Sn 5s": 0.052, "Sn 5p": 0.4, "Sb 5s": 0.06, "Sb 5p": 0.28}}, "structure": {"cell": {"a": 4.996, "c": 11.101}, "sites": [["Ba", "2g", 0, 0.5, 0.2514], ["Au", "1a", 0, 0, 0], ["Au", "2g", 0, 0.5, 0.6185], ["Sn", "1c", 0.5, 0.5, 0.5], ["Sn", "1d", 0, 0, 0.5], ["Sn", "2g", 0, 0.5, 0.8633], ["Sb", "1b", 0.5, 0.5, 0]], "relaxed_in": "r²SCAN", "starting_structure": "a calculated one from the Alexandria database"}, "ground_state": {"method": "r²SCAN", "program": "our DFT code", "energy_above_hull_meV_per_atom": 75, "magnetic_order": "none"}, "notes_on_the_results": {"notes": ["Within 1.5 eV of the Fermi level the density of states, per eV and atom and averaged over about 0.1 eV, is highest (0.70) at the upper end of that range. Within 1.5 eV of the Fermi level it is lowest (0.24) at +0.35 eV."]}, "run_times": {"this_property": ["Our DFT code, r²SCAN single point with density of states, 2 runs (10 atoms, 196 k-points, 1,014-point k-mesh for the density of states): 32 to 78 s each on 16 vCPUs.", "Of these, the runs added for the analysis of the shells (methods run: r²SCAN) used 21 vCPU-minutes.", "Of these, the runs added for the analysis of the Fermi level (methods run: r²SCAN) used 8.5 vCPU-minutes.", "A calculation may also rest on runs that weren't added for it."]}}